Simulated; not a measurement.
{"formula": "YScOSe2", "space_group": "P4/nmm", "property": "effective masses", "method": {"name": "r²SCAN without spin–orbit coupling or phonons, as the bare bands' conductivity masses, averaged over each edge's carriers at 300 K", "program": "The DFT code and BoltzTraP2 26.3.1"}, "notes": ["A carrier's mass is the harmonic mean over directions.", "The distance to the next band is the least at one k-point, among the states within 0.1 eV of the edge.", "Values are capped at 50 mₑ. A heavier mass is only rough, and the interpolation's noise can make it far too light.", "Coordinates of k are in the reciprocal axes of the conventional cell."], "caution": "Some of these results are doubtful; see the notes after them.", "values": {"electron_mass_mₑ": 0.42, "electron_masses_by_direction_mₑ": {"in the ab plane": 0.28, "along c": "over 50"}, "electron_density_of_states_mass_mₑ": 0.88, "effective_density_of_conduction_states_at_300_K_per_cm3": 2.1e+19, "conduction_bottom_at": "Γ", "distance_to_the_next_conduction_band_eV": 0.43, "hole_mass_mₑ": 0.96, "hole_masses_by_direction_mₑ": {"in the ab plane": 0.66, "along c": 11}, "hole_density_of_states_mass_mₑ": 5.3, "effective_density_of_valence_states_at_300_K_per_cm3": 3.1e+20, "valence_top_at": "near k = (0.36, 0, 0.05)", "distance_to_the_next_valence_band_eV": 0.0}, "structure": {"origin_choice": 2, "cell": {"a": 3.865, "c": 13.837}, "sites": [["Y", "2c", 0.25, 0.25, 0.0808], ["Sc", "2c", 0.25, 0.25, 0.6204], ["O", "2a", 0.75, 0.25, 0], ["Se", "2c", 0.25, 0.25, 0.4105], ["Se", "2c", 0.25, 0.25, 0.7984]], "relaxed_in": "r²SCAN", "starting_structure": "a calculated one from the Alexandria database"}, "ground_state": {"method": "r²SCAN", "program": "dft", "energy_above_hull_meV_per_atom": 88, "magnetic_order": "none"}, "notes_on_the_results": {"notes": ["Electrons, whose edge lies at Γ: 0.28 mₑ in the ab plane and 2000 along c, with a harmonic mean of 0.42. Their density-of-states mass, with all bands and valleys, is 0.88 mₑ. At the edge's own wavevector, the next band lies 0.44 eV higher. Among the states within 0.1 eV of the edge, that vertical distance falls to about 0.43 eV.", "With spin–orbit coupling the valence top is at Γ, so the holes' masses may differ from these.", "The gap of these bands, 0.11 eV, is well under HSE06's with spin–orbit coupling, 0.48, so a light band's mass is probably too light.", "The remaining notes are on the crystal's structure and ground state.", "In r²SCAN, a gap as narrow as this crystal's is often half the real one, or less."], "on_the_method": {"known_error": "These bands' gap is far from HSE06's, which our tests don't cover, and a light band's mass can then be off by a factor of two or more."}}, "run_times": {"this_property": ["r²SCAN single point with band energies, 2 runs (10 atoms, 128 k-points): 9 s (bands at 2 k-points) and 14 s (bands at 40 k-points) on 4 vCPUs (AMD EPYC).", "r²SCAN single point with band energies, 5 runs (10 atoms, 128 k-points): from 9 s (bands at 127 k-points) to 15 s (bands at 320 k-points) on 16 vCPUs (AMD EPYC), summing to 55 s.", "BoltzTraP2, band interpolation and Boltzmann transport (10 atoms, 7 bands, 620 irreducible k-points): 21 s on 4 vCPUs (AMD EPYC).", "Together these used 18 vCPU-minutes."]}}